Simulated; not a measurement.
{"series": "Si on the Hf site of orthorhombic Hf₀.₅Zr₀.₅O₂ in a stack of orthorhombic Hf₀.₅Zr₀.₅O₂(100) on amorphous SiO₂, by its depth at interface 1, orthorhombic Hf₀.₅Zr₀.₅O₂(100) under amorphous SiO₂", "what_changes": "its depth, and with it the local bonds and strain, and the potential of any built-in field, which in a glass is an accident of this small cell", "about": "These values are gathered from the members' own records, and the series may have further members that aren't given here. A pair of members is compared in the methods that have both. The methods disagree on it if two put it in opposite orders, each by more than any stated margin, and it's otherwise too close to tell if one is within that margin. Signs are counted likewise. A percentage is null where the mean size is within the margin. Agreement between methods doesn't show that they're right.", "quantities": [{"quantity": "the level 0/−1, in eV over the valence edge of orthorhombic Hf₀.₅Zr₀.₅O₂", "methods_and_checks": ["Plane-wave PAW DFT, with waves that fade out about a cutoff of 510 eV and end at 561, the one k-point (¼, ¼, ¼) and 0.01 eV of Gaussian smearing. The meta-GGA r²SCAN and the screened hybrid HSE06 each relaxed all the atoms, at a fixed lattice. Each cell is a periodic stack of 200 to 350 atoms or so, and a charge's images are corrected for in a model of layered dielectrics. Each charge has the lowest form that a search found near that site with the charge kept at the defect. Where a level lies outside the stack's gap, one of its charges is only metastable, and may lie several eV over a form that gives its carrier to the bands. A layer's band edges are calculated apart, in the same functional on a k-mesh, and lined up by the potential at its inner atoms. They are the bulk material's, and lack a thin layer's confinement, though a monolayer's are those of the lone sheet. A crystal's have r²SCAN's shift from spin–orbit coupling, which nothing else has, and a glass's lie in the tails of its bands. Against 10 measured levels of dangling bonds at Si and SiC under SiO₂, HSE06 was 0.58 eV off on average (28% of the gap). That failed our check, as it did no better between like cases than predicting no change. On Si its +1/0 levels were on average 0.31 eV too low (28%), and its 0/−1 levels 0.13 eV too high (12%). On SiC those of a C adatom over a second-layer C, which may not be the measured centre, were 2.01 eV too high (62%). Against 46 measured levels of main-group defects in bulk crystals, placed in the middle of such stacks' channels, HSE06 gave a value for 43, and was 0.13 eV off on average (7% of the gap). That missed our marks, but beat predicting no change between like cases. Against 24 measured levels of transition metals placed likewise, HSE06 was 0.18 eV off on average (13% of the gap). That passed our check. Against 9 measured levels in insulators, which are less surely assigned, HSE06 gave a value for 7, and was 0.54 eV off on average (8% of the insulator's calculated gap), mostly too low. That missed our marks, but beat predicting no change between like cases. Against 36 measured valence offsets at insulators, HSE06 was 0.73 eV off on average (36% of their size), mostly too low. That missed our marks, but beat predicting no change between like cases. HSE06's isotropic hyperfine couplings were a median of 22% from 9 measured ones. That missed our marks, but beat predicting no change between like cases."], "members": [{"member": "6.3 Å into the orthorhombic Hf₀.₅Zr₀.₅O₂ from interface 1, orthorhombic Hf₀.₅Zr₀.₅O₂(100) under amorphous SiO₂ (at Hf28, which was bonded to seven O)", "note": "In HSE06 these two charges are never the lowest together. In HSE06's charge +2 the stack's own anions have bonded to each other (O64–O74), which takes two holes. A level that makes such a bond may be the stack's own, and the search reaches it beside only some defects.", "HSE06": 5.12, "HISS": 5.82, "TASK": 4.88, "r²SCAN": 4.27}, {"member": "4.5 Å into the orthorhombic Hf₀.₅Zr₀.₅O₂ from interface 1, orthorhombic Hf₀.₅Zr₀.₅O₂(100) under amorphous SiO₂ (at Hf37, which was bonded to seven O)", "note": "In HSE06 these two charges are never the lowest together.", "HSE06": 5.18, "HISS": 5.89, "TASK": 4.84, "r²SCAN": 4.23}, {"member": "0.1 Å into the amorphous SiO₂ from interface 1, orthorhombic Hf₀.₅Zr₀.₅O₂(100) under amorphous SiO₂ (at Hf48, which was bonded to six O)", "note": "In HSE06 these two charges are never the lowest together. In HSE06 these atoms have left their sites in the clean stack, by up to 2.3 Å: in charge 0, Si262; in charge −1, Si262 and O241; in charge −2, Si262, O197 and O241. The energies and levels of such a charge include that rearrangement. In HSE06's charge 0, −1 and −2 the atoms that have moved or rebonded reach nearly or right across the cell, so that form may need its own periodic images. ", "HSE06": 5.5, "HISS": 6.2, "TASK": 5.21, "r²SCAN": 4.73}], "agreement": {"margin": 0.05, "HISS against HSE06": {"on_each_member's_sign": {"agree": 3, "disagree": 0}, "on_each_pair's_order": {"agree": 3, "disagree": 0}, "mean_difference": 0.703, "mean_absolute_difference_as_percent_of_the_mean_size": 13.4, "mean_absolute_difference_in_changes_between_members_as_percent_of_their_mean_size": 2.6}, "TASK against HSE06": {"on_each_member's_sign": {"agree": 3, "disagree": 0}, "on_each_pair's_order": {"agree": 2, "disagree": 0, "too_close_to_tell": 1}, "mean_difference": -0.29, "mean_absolute_difference_as_percent_of_the_mean_size": 5.5, "mean_absolute_difference_in_changes_between_members_as_percent_of_their_mean_size": 26.3}, "r²SCAN against HSE06": {"on_each_member's_sign": {"agree": 3, "disagree": 0}, "on_each_pair's_order": {"agree": 2, "disagree": 0, "too_close_to_tell": 1}, "mean_difference": -0.857, "mean_absolute_difference_as_percent_of_the_mean_size": 16.3, "mean_absolute_difference_in_changes_between_members_as_percent_of_their_mean_size": 47.4}}}, {"quantity": "the level 0/−2, in eV over the valence edge of orthorhombic Hf₀.₅Zr₀.₅O₂", "methods_and_checks": ["Plane-wave PAW DFT, with waves that fade out about a cutoff of 510 eV and end at 561, the one k-point (¼, ¼, ¼) and 0.01 eV of Gaussian smearing. The meta-GGA r²SCAN and the screened hybrid HSE06 each relaxed all the atoms, at a fixed lattice. Each cell is a periodic stack of 200 to 350 atoms or so, and a charge's images are corrected for in a model of layered dielectrics. Each charge has the lowest form that a search found near that site with the charge kept at the defect. Where a level lies outside the stack's gap, one of its charges is only metastable, and may lie several eV over a form that gives its carrier to the bands. A layer's band edges are calculated apart, in the same functional on a k-mesh, and lined up by the potential at its inner atoms. They are the bulk material's, and lack a thin layer's confinement, though a monolayer's are those of the lone sheet. A crystal's have r²SCAN's shift from spin–orbit coupling, which nothing else has, and a glass's lie in the tails of its bands. Against 10 measured levels of dangling bonds at Si and SiC under SiO₂, HSE06 was 0.58 eV off on average (28% of the gap). That failed our check, as it did no better between like cases than predicting no change. On Si its +1/0 levels were on average 0.31 eV too low (28%), and its 0/−1 levels 0.13 eV too high (12%). On SiC those of a C adatom over a second-layer C, which may not be the measured centre, were 2.01 eV too high (62%). Against 46 measured levels of main-group defects in bulk crystals, placed in the middle of such stacks' channels, HSE06 gave a value for 43, and was 0.13 eV off on average (7% of the gap). That missed our marks, but beat predicting no change between like cases. Against 24 measured levels of transition metals placed likewise, HSE06 was 0.18 eV off on average (13% of the gap). That passed our check. Against 9 measured levels in insulators, which are less surely assigned, HSE06 gave a value for 7, and was 0.54 eV off on average (8% of the insulator's calculated gap), mostly too low. That missed our marks, but beat predicting no change between like cases. Against 36 measured valence offsets at insulators, HSE06 was 0.73 eV off on average (36% of their size), mostly too low. That missed our marks, but beat predicting no change between like cases. HSE06's isotropic hyperfine couplings were a median of 22% from 9 measured ones. That missed our marks, but beat predicting no change between like cases."], "members": [{"member": "6.3 Å into the orthorhombic Hf₀.₅Zr₀.₅O₂ from interface 1, orthorhombic Hf₀.₅Zr₀.₅O₂(100) under amorphous SiO₂ (at Hf28, which was bonded to seven O)", "note": "In HSE06's charge +2 the stack's own anions have bonded to each other (O64–O74), which takes two holes. A level that makes such a bond may be the stack's own, and the search reaches it beside only some defects.", "HSE06": 5.01, "HISS": 5.8, "TASK": 4.89, "r²SCAN": 4.25}, {"member": "4.5 Å into the orthorhombic Hf₀.₅Zr₀.₅O₂ from interface 1, orthorhombic Hf₀.₅Zr₀.₅O₂(100) under amorphous SiO₂ (at Hf37, which was bonded to seven O)", "HSE06": 5.01, "HISS": 5.81, "TASK": 4.76, "r²SCAN": 4.17}, {"member": "0.1 Å into the amorphous SiO₂ from interface 1, orthorhombic Hf₀.₅Zr₀.₅O₂(100) under amorphous SiO₂ (at Hf48, which was bonded to six O)", "note": "In HSE06 these atoms have left their sites in the clean stack, by up to 2.3 Å: in charge 0, Si262; in charge −1, Si262 and O241; in charge −2, Si262, O197 and O241. The energies and levels of such a charge include that rearrangement. In HSE06's charge 0, −1 and −2 the atoms that have moved or rebonded reach nearly or right across the cell, so that form may need its own periodic images. ", "HSE06": 5.05, "HISS": 5.87, "TASK": 4.52, "r²SCAN": 4.24}], "agreement": {"margin": 0.05, "HISS against HSE06": {"on_each_member's_sign": {"agree": 3, "disagree": 0}, "on_each_pair's_order": {"agree": 0, "disagree": 0, "too_close_to_tell": 3}, "mean_difference": 0.803, "mean_absolute_difference_as_percent_of_the_mean_size": 16.0, "mean_absolute_difference_in_changes_between_members_as_percent_of_their_mean_size": null}, "TASK against HSE06": {"on_each_member's_sign": {"agree": 3, "disagree": 0}, "on_each_pair's_order": {"agree": 0, "disagree": 0, "too_close_to_tell": 3}, "mean_difference": -0.3, "mean_absolute_difference_as_percent_of_the_mean_size": 6.0, "mean_absolute_difference_in_changes_between_members_as_percent_of_their_mean_size": null}, "r²SCAN against HSE06": {"on_each_member's_sign": {"agree": 3, "disagree": 0}, "on_each_pair's_order": {"agree": 0, "disagree": 0, "too_close_to_tell": 3}, "mean_difference": -0.803, "mean_absolute_difference_as_percent_of_the_mean_size": 16.0, "mean_absolute_difference_in_changes_between_members_as_percent_of_their_mean_size": null}}}, {"quantity": "the level −1/−2, in eV over the valence edge of orthorhombic Hf₀.₅Zr₀.₅O₂", "methods_and_checks": ["Plane-wave PAW DFT, with waves that fade out about a cutoff of 510 eV and end at 561, the one k-point (¼, ¼, ¼) and 0.01 eV of Gaussian smearing. The meta-GGA r²SCAN and the screened hybrid HSE06 each relaxed all the atoms, at a fixed lattice. Each cell is a periodic stack of 200 to 350 atoms or so, and a charge's images are corrected for in a model of layered dielectrics. Each charge has the lowest form that a search found near that site with the charge kept at the defect. Where a level lies outside the stack's gap, one of its charges is only metastable, and may lie several eV over a form that gives its carrier to the bands. A layer's band edges are calculated apart, in the same functional on a k-mesh, and lined up by the potential at its inner atoms. They are the bulk material's, and lack a thin layer's confinement, though a monolayer's are those of the lone sheet. A crystal's have r²SCAN's shift from spin–orbit coupling, which nothing else has, and a glass's lie in the tails of its bands. Against 10 measured levels of dangling bonds at Si and SiC under SiO₂, HSE06 was 0.58 eV off on average (28% of the gap). That failed our check, as it did no better between like cases than predicting no change. On Si its +1/0 levels were on average 0.31 eV too low (28%), and its 0/−1 levels 0.13 eV too high (12%). On SiC those of a C adatom over a second-layer C, which may not be the measured centre, were 2.01 eV too high (62%). Against 46 measured levels of main-group defects in bulk crystals, placed in the middle of such stacks' channels, HSE06 gave a value for 43, and was 0.13 eV off on average (7% of the gap). That missed our marks, but beat predicting no change between like cases. Against 24 measured levels of transition metals placed likewise, HSE06 was 0.18 eV off on average (13% of the gap). That passed our check. Against 9 measured levels in insulators, which are less surely assigned, HSE06 gave a value for 7, and was 0.54 eV off on average (8% of the insulator's calculated gap), mostly too low. That missed our marks, but beat predicting no change between like cases. Against 36 measured valence offsets at insulators, HSE06 was 0.73 eV off on average (36% of their size), mostly too low. That missed our marks, but beat predicting no change between like cases. HSE06's isotropic hyperfine couplings were a median of 22% from 9 measured ones. That missed our marks, but beat predicting no change between like cases."], "members": [{"member": "6.3 Å into the orthorhombic Hf₀.₅Zr₀.₅O₂ from interface 1, orthorhombic Hf₀.₅Zr₀.₅O₂(100) under amorphous SiO₂ (at Hf28, which was bonded to seven O)", "note": "In HSE06 these two charges are never the lowest together. In HSE06's charge +2 the stack's own anions have bonded to each other (O64–O74), which takes two holes. A level that makes such a bond may be the stack's own, and the search reaches it beside only some defects.", "HSE06": 4.91, "HISS": 5.78, "TASK": 4.9, "r²SCAN": 4.22}, {"member": "4.5 Å into the orthorhombic Hf₀.₅Zr₀.₅O₂ from interface 1, orthorhombic Hf₀.₅Zr₀.₅O₂(100) under amorphous SiO₂ (at Hf37, which was bonded to seven O)", "note": "In HSE06 these two charges are never the lowest together.", "HSE06": 4.84, "HISS": 5.73, "TASK": 4.69, "r²SCAN": 4.11}, {"member": "0.1 Å into the amorphous SiO₂ from interface 1, orthorhombic Hf₀.₅Zr₀.₅O₂(100) under amorphous SiO₂ (at Hf48, which was bonded to six O)", "note": "In HSE06 these two charges are never the lowest together. In HSE06 these atoms have left their sites in the clean stack, by up to 2.3 Å: in charge 0, Si262; in charge −1, Si262 and O241; in charge −2, Si262, O197 and O241. The energies and levels of such a charge include that rearrangement. In HSE06's charge 0, −1 and −2 the atoms that have moved or rebonded reach nearly or right across the cell, so that form may need its own periodic images. ", "HSE06": 4.59, "HISS": 5.53, "TASK": 3.83, "r²SCAN": 3.76}], "agreement": {"margin": 0.05, "HISS against HSE06": {"on_each_member's_sign": {"agree": 3, "disagree": 0}, "on_each_pair's_order": {"agree": 2, "disagree": 0, "too_close_to_tell": 1}, "mean_difference": 0.9, "mean_absolute_difference_as_percent_of_the_mean_size": 18.8, "mean_absolute_difference_in_changes_between_members_as_percent_of_their_mean_size": 21.9}, "TASK against HSE06": {"on_each_member's_sign": {"agree": 3, "disagree": 0}, "on_each_pair's_order": {"agree": 3, "disagree": 0}, "mean_difference": -0.307, "mean_absolute_difference_as_percent_of_the_mean_size": 6.4, "mean_absolute_difference_in_changes_between_members_as_percent_of_their_mean_size": 234.4}, "r²SCAN against HSE06": {"on_each_member's_sign": {"agree": 3, "disagree": 0}, "on_each_pair's_order": {"agree": 3, "disagree": 0}, "mean_difference": -0.75, "mean_absolute_difference_as_percent_of_the_mean_size": 15.7, "mean_absolute_difference_in_changes_between_members_as_percent_of_their_mean_size": 43.7}}}, {"quantity": "the formation energy of charge 0, in eV, with atoms exchanged with their elements", "methods_and_checks": ["Plane-wave PAW DFT, with waves that fade out about a cutoff of 510 eV and end at 561, the one k-point (¼, ¼, ¼) and 0.01 eV of Gaussian smearing. The meta-GGA r²SCAN and the screened hybrid HSE06 each relaxed all the atoms, at a fixed lattice. Each cell is a periodic stack of 200 to 350 atoms or so, and a charge's images are corrected for in a model of layered dielectrics. Each charge has the lowest form that a search found near that site with the charge kept at the defect. Where a level lies outside the stack's gap, one of its charges is only metastable, and may lie several eV over a form that gives its carrier to the bands. A layer's band edges are calculated apart, in the same functional on a k-mesh, and lined up by the potential at its inner atoms. They are the bulk material's, and lack a thin layer's confinement, though a monolayer's are those of the lone sheet. A crystal's have r²SCAN's shift from spin–orbit coupling, which nothing else has, and a glass's lie in the tails of its bands. Against 10 measured levels of dangling bonds at Si and SiC under SiO₂, HSE06 was 0.58 eV off on average (28% of the gap). That failed our check, as it did no better between like cases than predicting no change. On Si its +1/0 levels were on average 0.31 eV too low (28%), and its 0/−1 levels 0.13 eV too high (12%). On SiC those of a C adatom over a second-layer C, which may not be the measured centre, were 2.01 eV too high (62%). Against 46 measured levels of main-group defects in bulk crystals, placed in the middle of such stacks' channels, HSE06 gave a value for 43, and was 0.13 eV off on average (7% of the gap). That missed our marks, but beat predicting no change between like cases. Against 24 measured levels of transition metals placed likewise, HSE06 was 0.18 eV off on average (13% of the gap). That passed our check. Against 9 measured levels in insulators, which are less surely assigned, HSE06 gave a value for 7, and was 0.54 eV off on average (8% of the insulator's calculated gap), mostly too low. That missed our marks, but beat predicting no change between like cases. Against 36 measured valence offsets at insulators, HSE06 was 0.73 eV off on average (36% of their size), mostly too low. That missed our marks, but beat predicting no change between like cases. HSE06's isotropic hyperfine couplings were a median of 22% from 9 measured ones. That missed our marks, but beat predicting no change between like cases."], "members": [{"member": "6.3 Å into the orthorhombic Hf₀.₅Zr₀.₅O₂ from interface 1, orthorhombic Hf₀.₅Zr₀.₅O₂(100) under amorphous SiO₂ (at Hf28, which was bonded to seven O)", "note": "In HSE06's charge +2 the stack's own anions have bonded to each other (O64–O74), which takes two holes. A level that makes such a bond may be the stack's own, and the search reaches it beside only some defects.", "HSE06": 4.44, "HISS": 4.7, "r²SCAN": 4.55}, {"member": "4.5 Å into the orthorhombic Hf₀.₅Zr₀.₅O₂ from interface 1, orthorhombic Hf₀.₅Zr₀.₅O₂(100) under amorphous SiO₂ (at Hf37, which was bonded to seven O)", "HSE06": 4.35, "HISS": 4.59, "r²SCAN": 4.5}, {"member": "0.1 Å into the amorphous SiO₂ from interface 1, orthorhombic Hf₀.₅Zr₀.₅O₂(100) under amorphous SiO₂ (at Hf48, which was bonded to six O)", "note": "In HSE06 these atoms have left their sites in the clean stack, by up to 2.3 Å: in charge 0, Si262; in charge −1, Si262 and O241; in charge −2, Si262, O197 and O241. The energies and levels of such a charge include that rearrangement. In HSE06's charge 0, −1 and −2 the atoms that have moved or rebonded reach nearly or right across the cell, so that form may need its own periodic images. ", "HSE06": 2.64, "HISS": 2.67, "r²SCAN": 2.88}], "agreement": {"margin": 0.05, "all methods": {"on_each_member's_sign": {"agree": 3, "disagree": 0}, "on_each_pair's_order": {"agree": 2, "disagree": 0, "too_close_to_tell": 1}}, "HISS against HSE06": {"on_each_member's_sign": {"agree": 3, "disagree": 0}, "on_each_pair's_order": {"agree": 3, "disagree": 0}, "mean_difference": 0.177, "mean_absolute_difference_as_percent_of_the_mean_size": 4.6, "mean_absolute_difference_in_changes_between_members_as_percent_of_their_mean_size": 12.8}, "r²SCAN against HSE06": {"on_each_member's_sign": {"agree": 3, "disagree": 0}, "on_each_pair's_order": {"agree": 2, "disagree": 0, "too_close_to_tell": 1}, "mean_difference": 0.167, "mean_absolute_difference_as_percent_of_the_mean_size": 4.4, "mean_absolute_difference_in_changes_between_members_as_percent_of_their_mean_size": 7.2}}}, {"quantity": "the formation energy of charge −1, in eV, with atoms exchanged with their elements and the Fermi level at the valence edge of orthorhombic Hf₀.₅Zr₀.₅O₂", "methods_and_checks": ["Plane-wave PAW DFT, with waves that fade out about a cutoff of 510 eV and end at 561, the one k-point (¼, ¼, ¼) and 0.01 eV of Gaussian smearing. The meta-GGA r²SCAN and the screened hybrid HSE06 each relaxed all the atoms, at a fixed lattice. Each cell is a periodic stack of 200 to 350 atoms or so, and a charge's images are corrected for in a model of layered dielectrics. Each charge has the lowest form that a search found near that site with the charge kept at the defect. Where a level lies outside the stack's gap, one of its charges is only metastable, and may lie several eV over a form that gives its carrier to the bands. A layer's band edges are calculated apart, in the same functional on a k-mesh, and lined up by the potential at its inner atoms. They are the bulk material's, and lack a thin layer's confinement, though a monolayer's are those of the lone sheet. A crystal's have r²SCAN's shift from spin–orbit coupling, which nothing else has, and a glass's lie in the tails of its bands. Against 10 measured levels of dangling bonds at Si and SiC under SiO₂, HSE06 was 0.58 eV off on average (28% of the gap). That failed our check, as it did no better between like cases than predicting no change. On Si its +1/0 levels were on average 0.31 eV too low (28%), and its 0/−1 levels 0.13 eV too high (12%). On SiC those of a C adatom over a second-layer C, which may not be the measured centre, were 2.01 eV too high (62%). Against 46 measured levels of main-group defects in bulk crystals, placed in the middle of such stacks' channels, HSE06 gave a value for 43, and was 0.13 eV off on average (7% of the gap). That missed our marks, but beat predicting no change between like cases. Against 24 measured levels of transition metals placed likewise, HSE06 was 0.18 eV off on average (13% of the gap). That passed our check. Against 9 measured levels in insulators, which are less surely assigned, HSE06 gave a value for 7, and was 0.54 eV off on average (8% of the insulator's calculated gap), mostly too low. That missed our marks, but beat predicting no change between like cases. Against 36 measured valence offsets at insulators, HSE06 was 0.73 eV off on average (36% of their size), mostly too low. That missed our marks, but beat predicting no change between like cases. HSE06's isotropic hyperfine couplings were a median of 22% from 9 measured ones. That missed our marks, but beat predicting no change between like cases."], "members": [{"member": "6.3 Å into the orthorhombic Hf₀.₅Zr₀.₅O₂ from interface 1, orthorhombic Hf₀.₅Zr₀.₅O₂(100) under amorphous SiO₂ (at Hf28, which was bonded to seven O)", "note": "In HSE06's charge +2 the stack's own anions have bonded to each other (O64–O74), which takes two holes. A level that makes such a bond may be the stack's own, and the search reaches it beside only some defects.", "HSE06": 9.56, "HISS": 10.53, "r²SCAN": 8.82}, {"member": "4.5 Å into the orthorhombic Hf₀.₅Zr₀.₅O₂ from interface 1, orthorhombic Hf₀.₅Zr₀.₅O₂(100) under amorphous SiO₂ (at Hf37, which was bonded to seven O)", "HSE06": 9.53, "HISS": 10.48, "r²SCAN": 8.73}, {"member": "0.1 Å into the amorphous SiO₂ from interface 1, orthorhombic Hf₀.₅Zr₀.₅O₂(100) under amorphous SiO₂ (at Hf48, which was bonded to six O)", "note": "In HSE06 these atoms have left their sites in the clean stack, by up to 2.3 Å: in charge 0, Si262; in charge −1, Si262 and O241; in charge −2, Si262, O197 and O241. The energies and levels of such a charge include that rearrangement. In HSE06's charge 0, −1 and −2 the atoms that have moved or rebonded reach nearly or right across the cell, so that form may need its own periodic images. ", "HSE06": 8.14, "HISS": 8.87, "r²SCAN": 7.61}], "agreement": {"margin": 0.05, "all methods": {"on_each_member's_sign": {"agree": 3, "disagree": 0}, "on_each_pair's_order": {"agree": 2, "disagree": 0, "too_close_to_tell": 1}}, "HISS against HSE06": {"on_each_member's_sign": {"agree": 3, "disagree": 0}, "on_each_pair's_order": {"agree": 2, "disagree": 0, "too_close_to_tell": 1}, "mean_difference": 0.883, "mean_absolute_difference_as_percent_of_the_mean_size": 9.7, "mean_absolute_difference_in_changes_between_members_as_percent_of_their_mean_size": 16.9}, "r²SCAN against HSE06": {"on_each_member's_sign": {"agree": 3, "disagree": 0}, "on_each_pair's_order": {"agree": 2, "disagree": 0, "too_close_to_tell": 1}, "mean_difference": -0.69, "mean_absolute_difference_as_percent_of_the_mean_size": 7.6, "mean_absolute_difference_in_changes_between_members_as_percent_of_their_mean_size": 19.0}}}, {"quantity": "the formation energy of charge −2, in eV, with atoms exchanged with their elements and the Fermi level at the valence edge of orthorhombic Hf₀.₅Zr₀.₅O₂", "methods_and_checks": ["Plane-wave PAW DFT, with waves that fade out about a cutoff of 510 eV and end at 561, the one k-point (¼, ¼, ¼) and 0.01 eV of Gaussian smearing. The meta-GGA r²SCAN and the screened hybrid HSE06 each relaxed all the atoms, at a fixed lattice. Each cell is a periodic stack of 200 to 350 atoms or so, and a charge's images are corrected for in a model of layered dielectrics. Each charge has the lowest form that a search found near that site with the charge kept at the defect. Where a level lies outside the stack's gap, one of its charges is only metastable, and may lie several eV over a form that gives its carrier to the bands. A layer's band edges are calculated apart, in the same functional on a k-mesh, and lined up by the potential at its inner atoms. They are the bulk material's, and lack a thin layer's confinement, though a monolayer's are those of the lone sheet. A crystal's have r²SCAN's shift from spin–orbit coupling, which nothing else has, and a glass's lie in the tails of its bands. Against 10 measured levels of dangling bonds at Si and SiC under SiO₂, HSE06 was 0.58 eV off on average (28% of the gap). That failed our check, as it did no better between like cases than predicting no change. On Si its +1/0 levels were on average 0.31 eV too low (28%), and its 0/−1 levels 0.13 eV too high (12%). On SiC those of a C adatom over a second-layer C, which may not be the measured centre, were 2.01 eV too high (62%). Against 46 measured levels of main-group defects in bulk crystals, placed in the middle of such stacks' channels, HSE06 gave a value for 43, and was 0.13 eV off on average (7% of the gap). That missed our marks, but beat predicting no change between like cases. Against 24 measured levels of transition metals placed likewise, HSE06 was 0.18 eV off on average (13% of the gap). That passed our check. Against 9 measured levels in insulators, which are less surely assigned, HSE06 gave a value for 7, and was 0.54 eV off on average (8% of the insulator's calculated gap), mostly too low. That missed our marks, but beat predicting no change between like cases. Against 36 measured valence offsets at insulators, HSE06 was 0.73 eV off on average (36% of their size), mostly too low. That missed our marks, but beat predicting no change between like cases. HSE06's isotropic hyperfine couplings were a median of 22% from 9 measured ones. That missed our marks, but beat predicting no change between like cases."], "members": [{"member": "6.3 Å into the orthorhombic Hf₀.₅Zr₀.₅O₂ from interface 1, orthorhombic Hf₀.₅Zr₀.₅O₂(100) under amorphous SiO₂ (at Hf28, which was bonded to seven O)", "note": "In HSE06's charge +2 the stack's own anions have bonded to each other (O64–O74), which takes two holes. A level that makes such a bond may be the stack's own, and the search reaches it beside only some defects.", "HSE06": 14.47, "HISS": 16.3, "r²SCAN": 13.04}, {"member": "4.5 Å into the orthorhombic Hf₀.₅Zr₀.₅O₂ from interface 1, orthorhombic Hf₀.₅Zr₀.₅O₂(100) under amorphous SiO₂ (at Hf37, which was bonded to seven O)", "HSE06": 14.37, "HISS": 16.22, "r²SCAN": 12.84}, {"member": "0.1 Å into the amorphous SiO₂ from interface 1, orthorhombic Hf₀.₅Zr₀.₅O₂(100) under amorphous SiO₂ (at Hf48, which was bonded to six O)", "note": "In HSE06 these atoms have left their sites in the clean stack, by up to 2.3 Å: in charge 0, Si262; in charge −1, Si262 and O241; in charge −2, Si262, O197 and O241. The energies and levels of such a charge include that rearrangement. In HSE06's charge 0, −1 and −2 the atoms that have moved or rebonded reach nearly or right across the cell, so that form may need its own periodic images. ", "HSE06": 12.73, "HISS": 14.4, "r²SCAN": 11.37}], "agreement": {"margin": 0.05, "all methods": {"on_each_member's_sign": {"agree": 3, "disagree": 0}, "on_each_pair's_order": {"agree": 3, "disagree": 0}}, "HISS against HSE06": {"on_each_member's_sign": {"agree": 3, "disagree": 0}, "on_each_pair's_order": {"agree": 3, "disagree": 0}, "mean_difference": 1.78, "mean_absolute_difference_as_percent_of_the_mean_size": 12.9, "mean_absolute_difference_in_changes_between_members_as_percent_of_their_mean_size": 10.3}, "r²SCAN against HSE06": {"on_each_member's_sign": {"agree": 3, "disagree": 0}, "on_each_pair's_order": {"agree": 3, "disagree": 0}, "mean_difference": -1.44, "mean_absolute_difference_as_percent_of_the_mean_size": 10.4, "mean_absolute_difference_in_changes_between_members_as_percent_of_their_mean_size": 9.8}}}]}